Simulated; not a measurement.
{"formula": "MnAsO4", "space_group": "Cmmm", "property": "magnetocrystalline anisotropy and orbital moments", "method": {"name": "r²SCAN with spin–orbit coupling, in the projected form, by second variation", "program": "dft", "known_error": "Our tests hardly cover such a crystal, and so don't give its error. r²SCAN has no unique form for spins that can tilt. On 60 random magnets with small cells, in the DFT code but with older PAW data and coarser k-meshes, the spin–orbit part in its multicollinear form, which we trust less, differed from the projected form's by a median of 21%, and had the other sign for 6. In the projected form, second variation came within 10% of self-consistent runs for 56 of the 58 of those that had both."}, "notes": ["These values belong to the calculated collinear order, which may well not be the real one, and another order would have others.", "Spin–orbit coupling is added to the collinear state by second variation. In r²SCAN the spin moments within atomic spheres are Mn ±3.20 μB. This calculation leaves out the U, so its moments and gap differ from the ground state's. Without spin–orbit coupling, and on a rough k-mesh, the gap is about 1.9 eV.", "None of the insulators with first-row d³ or high-spin d⁵ ions that we set against measurement had a measured anisotropy over 0.3 meV per magnetic atom. Where the calculated one was larger, PBE and r²SCAN have differed by as much as a factor of two or three.", "The anisotropy is for 0 K, and includes the dipolar energy. We haven't tested the orbital moments against measurements.", "The remaining notes are on the crystal's structure and ground state.", "In our tests on oxides, the gap in r²SCAN with a U missed measured ones by 0.5 eV on average, and was about as often too wide as too narrow.", "r²SCAN+U can choose the wrong magnetic order, or give one to a crystal that really has none."], "caution": "Some of these results are doubtful; see the notes after them.", "structure": {"cell": {"a": 6.214, "b": 6.95, "c": 2.809}, "sites": [["Mn", "2a", 0, 0, 0], ["As", "2c", 0.5, 0, 0.5], ["O", "4h", 0.204, 0, 0.5], ["O", "4i", 0, 0.327, 0]], "relaxed_in": "r²SCAN+U (U = 1.7 eV on Mn)", "starting_structure": "a calculated one from the Open Quantum Materials Database"}, "values": {"anisotropy_constant_MJ_per_m3": 1.81, "anisotropy_energy_meV_per_magnetic_atom": 0.69, "easy_axis": "[0.01 1 0]", "hard_axis": "c", "direction_is_clear_of_the_known_error": null, "orbital_moments_μB": {"spins along [0.01 1 0]": {"Mn": -0.02}, "spins along [1 −0.01 0]": {"Mn": -0.002}}}, "ground_state": {"method": "r²SCAN+U", "program": "dft", "energy_above_hull_meV_per_atom": 23, "magnetic_order": "antiferromagnetic"}, "notes_on_the_results": {"notes": ["In the calculated order, spins are opposed in all of the Mn–Mn pairs at 2.81 Å. The real crystal's pattern can be another.", "These values may be far off, even in sign, since it is an insulator whose Mn has 4 of one spin's d orbitals, and none of the other's, over 80% full.", "The easiest direction comes out as [0.01 1 0]. Spins along [1 −0.01 0] cost 0.69 meV per magnetic atom more, and along c, the hardest, 0.73. The barrier between the first two is K = 1.81 MJ/m³. The order has less symmetry than the crystal, and this is for the domain whose spins are reversed by the shortest step along [1 −1 0] and kept by that along [110].", "In meV per magnetic atom, the energy along [1 −0.01 0] less that along [0.01 1 0] is made of +0.68 from spin–orbit coupling in second variation and +0.00 from the dipolar fields between the atoms (without a sample's shape). Half the change in each element's spin–orbit energy is Mn +0.69, As +0.00, O −0.01. That splits what two elements cause together equally between them, and would add up to the first part if second order were exact.", "Orbital moments are means over a site's atoms, projected on orthogonalised (Löwdin) atomic orbitals, in second variation, and positive where parallel to the atom's spin.", "The dipolar part is summed over the spin density of the run without spin–orbit coupling. It leaves out each atom's field on itself, taking an atom to be all the points that lie nearest to it. With touching spheres as the atoms, it would be +0.02 meV per magnetic atom, in place of +0.00.", "In its projected form, r²SCAN sees the spin density only along the direction that is being tested, so a tilt of the spins away from that direction has no exchange field.", "The finest k-mesh has 640 points, with a smearing of 0.05 eV. The directions are compared by their free energies at that smearing. The PAW data and the cutoff, of 594 eV, are the defaults of the DFT code.", "The remaining notes are on the crystal's structure and ground state.", "The crystal lies 23 meV per atom above another structure of this formula, a measured one (COD 4344916) in space group P2_1/c."]}, "run_times": {"this_property": ["r²SCAN single point (12 atoms, 80 k-points, spin-polarised): 8 s on 4 vCPUs (Intel Xeon).", "NumPy and SciPy, dipolar sum over the spin density: 4 s on 4 vCPUs (Intel Xeon).", "r²SCAN single point with force-theorem magnetic anisotropy, continued from the converged state (12 atoms, 80 k-points, 640-point k-mesh for the non-self-consistent bands, spin-polarised): 95 s on 4 vCPUs (Intel Xeon).", "Together these used 7.1 vCPU-minutes."]}}